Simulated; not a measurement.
{"formula": "CoRh6Pt2", "space_group": "C2/m", "property": "orbital make-up of the electronic states", "method": {"name": "r²SCAN, with Löwdin's projections of the states", "program": "our DFT code", "known_error": "In our tests on 61 crystals, our DFT code and VASP agreed within 0.05 eV on a centre and 1 point on a share nine times in ten, but another choice of orbitals often changes a share by 10 to 60% of itself, and typically moves a centre by 0.1 eV, or by 0.3 for an early metal's d and 0.7 for a metal's p."}, "notes": ["Our DFT code projects the states on free atoms' orbitals, made orthogonal by Löwdin's method, and our own script averages over energy, so counts and shares are approximate.", "A shell's centre is the mean energy of the middle 80% of its filled states, over all its element's atoms, and its marks are the means around their 10% and 90% points. Its count includes its share of the bonds, so a formally empty shell has one too.", "Energies are from the Fermi level, and states are counted down to −12 eV. A shell may have gaps between its marks, so its centre is a mean and needn't be a level. Weight in a distant band can pull a mark far out, and the centre too.", "Densities of states are of both spins, and are converged to about 5%, except beside narrow peaks and in dips. Those at the Fermi level are averaged over about 0.1 eV, so beside a steep edge they take in its tail.", "The rest of the states lies in shells that aren't named, such as most elements' outer s, or in no orbital, as between the atoms. Most metals' empty p shells aren't projected on, so their neighbours' counts and shares take in part of that weight.", "These states are calculated without spin–orbit coupling, which would split Pt 5d.", "The remaining notes are on the crystal's structure and ground state.", "r²SCAN puts the magnetic metals Cr, Fe and Co too low in energy beside many of their compounds, so one that has been made can seem unstable, most of all where that element is among its competing phases.", "r²SCAN can give a metal moments that are too large, or that the real one lacks, and can choose the wrong order."], "caution": "The crystal's structure or ground state is in some doubt; see the notes after the results.", "structure": {"cell": {"a": 11.401, "b": 3.827, "c": 6.034, "beta": 108.35}, "sites": [["Co", "2a", 0, 0, 0], ["Rh", "4i", 0.1137, 0, 0.6765], ["Rh", "4i", 0.2216, 0, 0.3277], ["Rh", "4i", 0.336, 0, 0.0019], ["Pt", "4i", 0.4442, 0, 0.6701]], "relaxed_in": "r²SCAN", "starting_structure": "a calculated one from the Alexandria database"}, "values": {"filled_shells": {"Co 3d": {"electrons_per_atom": 7.5, "centre_eV": -2.98, "lower_mark_eV": -5.2, "upper_mark_eV": -0.7}, "Rh 4d": {"electrons_per_atom": 8.2, "centre_eV": -2.96, "lower_mark_eV": -5.6, "upper_mark_eV": -0.6}, "Pt 5d": {"electrons_per_atom": 8.9, "centre_eV": -3.87, "lower_mark_eV": -5.9, "upper_mark_eV": -1.0}}, "states_at_the_fermi_level_per_eV_per_atom": 1.24, "mean_states_per_eV_per_atom_in_ranges_from_the_fermi_level": {"−1.5 to 0 eV": 1.29, "−0.3 to 0 eV": 1.18, "0 to 0.3 eV": 1.24, "0 to 1.5 eV": 0.97}, "shares_at_the_fermi_level_percent": {"Rh 4d": 73, "Pt 5d": 14, "Co 3d": 9, "the rest": 5}, "states_at_the_fermi_level_per_eV_per_atom_of_its_element": {"Co 3d": 0.98, "Rh 4d": 1.35, "Pt 5d": 0.76}}, "ground_state": {"method": "r²SCAN", "program": "our DFT code", "energy_above_hull_meV_per_atom": 28, "magnetic_order": "ferromagnetic", "kind_of_order_is_decided_in_this_method": false}, "notes_on_the_results": {"notes": ["Within 1.5 eV of the Fermi level the density of states, per eV and atom and averaged over about 0.1 eV, is highest (1.38) at the lower end of that range. Within 1.5 eV of the Fermi level it is lowest (0.28) at the upper end of that range.", "The remaining notes are on the crystal's structure and ground state.", "The magnetic order is undecided, since the lowest states are too close to rank with confidence."]}, "run_times": {"this_property": ["Our DFT code, r²SCAN single point with density of states (9 atoms, 600 k-points, 3,888-point k-mesh for the density of states, spin-polarised): 3.0 min on 16 vCPUs (AMD EPYC)."]}}